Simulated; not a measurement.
{"material": "amorphous SiO₂/largely crystalline HfO₂ with an oxide layer of 50% Mg and 50% Sm", "family": "dipole layers between amorphous silica and largely crystalline hafnia", "design": {"dopant": "Mg", "codopant": "Sm", "share": 50}, "added_cations_1e14_per_cm2": {"Mg": 3.63, "Sm": 3.63}, "method": "Learned potentials made this structure. NEP89 quenched the two films, and PET-MAD relaxed them, and then, with every mass set to 25 u, melted the middle of the stack at 5000 K, held it at 3200 K for 4.5 ps, cooled it to 1400 K in 9 ps and then to 100 K, and relaxed it. r²SCAN in our DFT code at 500 eV (PAW, Γ point, dipole correction) then relaxed it for up to 12 steps, towards 0.12 eV/Å. Atoms tagged 0 stayed where the potentials put them, and those tagged 2 moved as one body. The undoped stacks' and crystalline oxides' values were calculated beforehand in our DFT code, with the same PAW files. A threshold shift is the vacuum step of a blank, which is the same stack with a layer of HfO₂, less this stack's. The learned potential is poor for open 4f shells, so it melted Y in place of Sm, and only the DFT relaxation tells the two apart. There Sm is trivalent, with its 4f electrons held in the core, so their levels are left out of the gap.", "check_against_measurements": "This method missed its check: for six elements, differences between mean shifts were 0.32 V off, where 0.25 was allowed and predicting no change gives 0.44. That supports a large change's direction, and not its size. The other quantities are unchecked. No measured shift was compared for Sm.", "limits": "There is no silicon channel, gate metal or fixed charge, and the layer was put at the interface by hand. The potentials have no explicit long-range electrostatics. PET-MAD's energies favour large dipoles more than r²SCAN's do, so it probably exaggerates differences between layers. The slab's free faces can set its gap. The melt's height is fixed by an assumed volume for each oxide, which the added thickness mostly repeats.", "note": "This is one small glass. Its step scatters from glass to glass by 0.6 to 1.2 V, depending on the layer, so only the mean of many is a prediction. A state's shares are as our DFT code divides it among the atoms, and another division would give other shares.", "caution": "Some of these results are doubtful; see the notes after them.", "zero_of_the_shifts": "The blank only adds HfO₂ to HfO₂, which should shift nothing, yet its vacuum step lies 0.26 ± 0.05 V from that of the stack with no layer, for an unknown cause. So the zero of these shifts is unsure by about that much, and those from the blank were mostly more negative than the measured ones.", "threshold_shift_of_all_cells_V": {"mean": -0.436, "standard_error": 0.072, "cells": 128, "mean_from_the_stack_with_no_layer": -0.172}, "r2SCAN": {"vacuum_step_hafnia_less_silica_eV": -2.582, "slab_gap_eV": 3.516, "highest_filled_state_shares": {"Si": 0.04, "O": 0.93, "Hf": 0.0, "Sm": 0.02, "Mg": 0.01}, "lowest_empty_state_shares": {"Si": 0.0, "O": 0.4, "Hf": 0.6, "Sm": 0.0, "Mg": 0.0}, "threshold_shift_V": 1.056, "largest_force_left_eV_per_angstrom": 0.32, "dopants": {"Mg": {"effective_coordination_number": 4.01, "oxygen_bond_angstrom": 2.01, "share_of_its_oxygens_on_Si": 0.78, "share_of_its_oxygens_on_Hf": 0.39}, "Sm": {"effective_coordination_number": 4.66, "oxygen_bond_angstrom": 2.304, "share_of_its_oxygens_on_Si": 0.89, "share_of_its_oxygens_on_Hf": 0.22}}, "Si_O_Si_bridges": 38, "oxygens_on_one_Si": 20, "O_O_bonds": 0}, "structure_from_the_learned_potentials": {"cell_angstrom": [10.5, 10.5, 29.0], "elements": "Si Si O O Si O Si O Si Si O O O O O O Si O O Si O O Si O O O O O Si O O O O Si O O Si Si O O Si O Si Si O O Si Si O O O O O O Si O O O O O O O Si O O Si O Si Si O O Si O O O Hf Hf O Hf Hf O Hf Hf O O O O O O Hf O O O O O O O O O Hf Hf O O O Hf Hf O O O Hf O O O O Hf O Hf O O Hf Hf O Hf Hf Hf Hf O O O O O Hf O Hf O O O O O Hf O O O Hf Sm Sm O O O Mg Mg O O Mg O Mg O O Sm Sm O O", "tags": "101011110001111000100001101100000001100111100011101010011100011000010001112212221112122122111221222121121112122221211122121121211122221121211122111111111111111111", "positions_angstrom": [[10.036, 5.803, 11.964], [3.743, 7.962, 6.268], [7.503, 5.54, 16.347], [6.683, 7.696, 8.163], [6.204, 5.331, 15.319], [1.229, 7.893, 9.552], [1.867, 0.9, 15.433], [2.733, 5.632, 9.368], [7.82, 4.75, 7.321], [2.595, 2.684, 7.597], [5.491, 1.182, 6.434], [9.577, 3.98, 15.038], [6.676, 0.242, 13.8], [1.513, 10.005, 16.222], [6.139, 9.988, 10.546], [7.615, 5.301, 8.839], [2.109, 6.927, 8.577], [10.08, 1.79, 8.433], [6.147, 6.54, 10.622], [6.416, 6.373, 9.047], [4.412, 10.348, 8.396], [3.906, 3.559, 7.916], [4.159, 0.345, 6.86], [0.804, 0.689, 10.715], [9.35, 9.141, 10.675], [9.396, 4.462, 7.157], [2.696, 2.944, 11.942], [4.253, 1.3, 10.62], [6.806, 7.455, 6.551], [1.114, 6.364, 7.445], [6.284, 1.548, 8.93], [2.072, 2.208, 9.033], [2.573, 7.153, 5.416], [4.028, 4.717, 9.037], [5.128, 5.672, 8.384], [10.456, 3.137, 10.451], [10.074, 8.046, 9.76], [6.64, 1.864, 7.365], [7.368, 5.939, 6.295], [1.078, 5.162, 11.962], [0.108, 2.967, 14.424], [5.566, 3.832, 15.15], [9.389, 2.974, 11.645], [9.496, 8.738, 6.623], [3.752, 9.564, 5.968], [1.523, 3.654, 6.924], [4.254, 2.691, 11.384], [0.615, 1.853, 9.669], [4.517, 4.034, 10.446], [0.493, 5.216, 5.228], [8.636, 9.851, 15.345], [6.892, 3.44, 7.088], [2.54, 2.15, 16.293], [9.544, 8.254, 8.184], [1.056, 6.641, 5.853], [9.785, 6.618, 10.593], [8.972, 4.515, 12.006], [8.214, 1.919, 11.543], [3.296, 7.754, 7.832], [2.926, 1.389, 6.706], [8.011, 1.134, 6.968], [10.347, 2.382, 12.924], [2.212, 4.35, 12.729], [10.473, 7.84, 5.67], [5.292, 7.533, 5.935], [9.605, 1.288, 6.939], [10.063, 10.273, 6.558], [5.289, 0.456, 9.631], [0.107, 3.94, 6.22], [7.954, 8.522, 6.081], [10.096, 2.412, 5.831], [7.123, 10.386, 15.339], [5.787, 2.288, 20.043], [8.291, 0.389, 17.969], [1.92, 4.062, 21.955], [8.64, 0.56, 23.337], [6.894, 2.059, 18.047], [4.638, 7.566, 21.762], [3.393, 0.563, 23.347], [6.054, 2.312, 22.236], [5.764, 9.288, 20.105], [1.799, 9.372, 18.305], [1.926, 2.366, 18.328], [9.891, 4.065, 21.751], [0.522, 2.288, 20.122], [9.89, 0.564, 21.755], [4.689, 2.316, 23.713], [3.192, 9.262, 19.915], [4.639, 0.566, 21.759], [0.807, 5.813, 22.237], [0.597, 4.059, 18.153], [3.1, 7.771, 17.817], [8.536, 2.527, 19.234], [9.888, 7.564, 21.752], [1.919, 7.565, 21.957], [4.882, 6.113, 15.936], [9.937, 2.315, 23.711], [7.497, 9.314, 23.761], [7.496, 5.808, 23.766], [7.008, 9.284, 18.423], [6.054, 9.313, 22.239], [6.075, 4.002, 18.138], [8.485, 9.328, 19.91], [2.246, 2.313, 23.772], [9.646, 7.596, 19.593], [9.6, 0.596, 19.632], [3.257, 5.855, 19.703], [2.248, 9.313, 23.771], [0.5, 9.354, 19.997], [3.392, 7.563, 23.349], [7.169, 0.562, 21.945], [4.639, 4.07, 21.761], [1.919, 0.563, 21.959], [3.27, 2.445, 19.835], [0.806, 2.312, 22.24], [5.695, 0.491, 18.24], [6.977, 5.932, 18.302], [5.793, 5.803, 20.073], [9.938, 9.309, 23.711], [8.643, 7.559, 23.338], [9.841, 4.034, 19.692], [7.496, 2.31, 23.76], [4.341, 0.572, 19.717], [4.3, 7.589, 19.687], [0.805, 9.312, 22.24], [1.766, 5.894, 18.21], [7.169, 4.063, 21.946], [8.225, 7.634, 18.066], [8.551, 5.598, 19.472], [0.399, 0.712, 18.12], [7.166, 7.561, 21.953], [3.392, 4.062, 23.348], [9.938, 5.81, 23.708], [8.642, 4.06, 23.336], [0.527, 5.868, 20.054], [2.417, 0.751, 13.966], [4.689, 5.814, 23.723], [6.918, 1.468, 16.014], [2.246, 5.813, 23.768], [4.526, 4.087, 19.581], [0.491, 7.6, 18.075], [6.209, 9.319, 16.24], [4.691, 9.315, 23.717], [6.052, 5.81, 22.244], [7.849, 10.302, 11.703], [5.656, 5.25, 12.216], [2.94, 0.552, 18.263], [1.584, 3.732, 14.163], [5.36, 2.922, 12.52], [4.737, 7.948, 16.507], [1.587, 1.205, 12.324], [0.289, 1.613, 15.33], [9.913, 6.552, 13.393], [9.869, 0.218, 16.464], [3.184, 4.144, 17.894], [6.117, 2.162, 14.204], [3.526, 5.121, 13.228], [5.701, 7.571, 18.189], [9.813, 6.038, 15.413], [3.305, 4.396, 15.633], [1.511, 5.734, 16.208], [6.674, 5.936, 13.917]]}, "structure_after_r2SCAN": {"cell_angstrom": [10.5, 10.5, 29.0], "elements": "Si Si O O Si O Si O Si Si O O O O O O Si O O Si O O Si O O O O O Si O O O O Si O O Si Si O O Si O Si Si O O Si Si O O O O O O Si O O O O O O O Si O O Si O Si Si O O Si O O O Hf Hf O Hf Hf O Hf Hf O O O O O O Hf O O O O O O O O O Hf Hf O O O Hf Hf O O O Hf O O O O Hf O Hf O O Hf Hf O Hf Hf Hf Hf O O O O O Hf O Hf O O O O O Hf O O O Hf Sm Sm O O O Mg Mg O O Mg O Mg O O Sm Sm O O", "tags": "101011110001111000100001101100000001100111100011101010011100011000010001112212221112122122111221222121121112122221211122121121211122221121211122111111111111111111", "positions_angstrom": [[10.307, 5.998, 11.988], [3.743, 7.962, 6.268], [8.162, 5.891, 16.084], [6.683, 7.696, 8.163], [6.886, 5.704, 15.047], [1.285, 7.942, 9.53], [2.47, 1.095, 15.253], [2.724, 5.617, 9.364], [7.82, 4.75, 7.321], [2.595, 2.684, 7.597], [5.491, 1.182, 6.434], [10.176, 4.241, 15.231], [7.126, 0.317, 13.702], [2.193, 10.194, 16.06], [6.178, 10.024, 10.542], [7.615, 5.301, 8.839], [2.109, 6.927, 8.577], [10.08, 1.79, 8.433], [6.225, 6.654, 10.597], [6.416, 6.373, 9.047], [4.412, 10.348, 8.396], [3.906, 3.559, 7.916], [4.159, 0.345, 6.86], [0.698, 0.842, 10.798], [9.492, 9.201, 10.625], [9.396, 4.462, 7.157], [2.848, 3.079, 11.842], [4.258, 1.319, 10.605], [6.806, 7.455, 6.551], [1.114, 6.364, 7.445], [6.284, 1.548, 8.93], [2.072, 2.208, 9.033], [2.573, 7.153, 5.416], [4.028, 4.717, 9.037], [5.128, 5.672, 8.384], [10.373, 3.238, 10.437], [10.142, 8.073, 9.718], [6.64, 1.864, 7.365], [7.368, 5.939, 6.295], [1.318, 5.295, 11.896], [0.581, 3.206, 14.459], [6.428, 4.176, 14.624], [9.57, 3.197, 11.836], [9.496, 8.738, 6.623], [3.752, 9.564, 5.968], [1.523, 3.654, 6.924], [4.402, 2.734, 11.338], [0.588, 1.955, 9.679], [4.678, 4.043, 10.379], [0.493, 5.216, 5.228], [9.267, 10.086, 15.151], [6.892, 3.44, 7.088], [3.215, 2.309, 16.092], [9.544, 8.254, 8.184], [1.056, 6.641, 5.853], [9.885, 6.676, 10.589], [9.207, 4.752, 12.188], [8.264, 2.29, 12.03], [3.296, 7.754, 7.832], [2.926, 1.389, 6.706], [8.011, 1.134, 6.968], [10.665, 2.646, 12.981], [2.515, 4.522, 12.61], [10.473, 7.84, 5.67], [5.292, 7.533, 5.935], [9.605, 1.288, 6.939], [10.063, 10.273, 6.558], [5.284, 0.453, 9.628], [0.107, 3.94, 6.22], [7.954, 8.522, 6.081], [10.096, 2.412, 5.831], [7.746, 10.587, 15.184], [6.546, 2.534, 19.85], [9.019, 0.612, 17.766], [2.664, 4.285, 21.747], [9.384, 0.784, 23.129], [7.649, 2.288, 17.809], [5.383, 7.79, 21.554], [4.137, 0.786, 23.139], [6.798, 2.536, 22.029], [6.511, 9.504, 19.905], [2.533, 9.588, 18.112], [2.671, 2.571, 18.155], [10.635, 4.288, 21.543], [1.277, 2.509, 19.92], [10.634, 0.787, 21.547], [5.433, 2.539, 23.505], [3.939, 9.486, 19.727], [5.383, 0.79, 21.551], [1.551, 6.036, 22.029], [1.349, 4.27, 17.956], [3.833, 7.989, 17.65], [9.295, 2.743, 19.024], [10.632, 7.787, 21.544], [2.664, 7.788, 21.749], [5.547, 6.254, 15.857], [10.682, 2.539, 23.503], [8.242, 9.537, 23.553], [8.241, 6.032, 23.558], [7.735, 9.502, 18.215], [6.798, 9.536, 22.031], [6.821, 4.216, 17.893], [9.235, 9.543, 19.695], [2.991, 2.536, 23.564], [10.39, 7.808, 19.369], [10.329, 0.821, 19.433], [4.03, 6.064, 19.509], [2.992, 9.537, 23.564], [1.248, 9.547, 19.8], [4.136, 7.786, 23.141], [7.913, 0.786, 21.737], [5.383, 4.294, 21.553], [2.663, 0.786, 21.751], [4.024, 2.642, 19.662], [1.55, 2.536, 22.032], [6.446, 0.743, 18.062], [7.693, 6.155, 18.067], [6.558, 6.013, 19.865], [10.682, 9.532, 23.503], [9.387, 7.783, 23.13], [10.587, 4.251, 19.48], [8.24, 2.534, 23.552], [5.082, 0.794, 19.516], [5.046, 7.816, 19.488], [1.55, 9.535, 22.032], [2.546, 6.094, 18.024], [7.914, 4.286, 21.739], [8.971, 7.858, 17.839], [9.316, 5.8, 19.177], [1.128, 0.904, 17.948], [7.91, 7.784, 21.745], [4.136, 4.286, 23.14], [10.682, 6.034, 23.5], [9.386, 4.284, 23.128], [1.277, 6.091, 19.856], [2.892, 0.929, 13.754], [5.433, 6.037, 23.515], [7.605, 1.694, 15.795], [2.99, 6.037, 23.56], [5.289, 4.286, 19.373], [1.206, 7.794, 17.84], [6.897, 9.535, 16.144], [5.435, 9.539, 23.51], [6.796, 6.034, 22.036], [8.017, 10.458, 11.583], [6.18, 5.226, 12.175], [3.683, 0.764, 18.068], [2.013, 3.962, 14.102], [5.514, 2.866, 12.46], [5.434, 8.14, 16.305], [1.865, 1.286, 12.202], [0.898, 1.824, 15.283], [10.355, 6.831, 13.362], [10.514, 0.38, 16.31], [3.926, 4.3, 17.734], [6.922, 2.347, 13.79], [3.892, 5.24, 13.015], [6.437, 7.788, 17.994], [10.507, 6.426, 15.456], [4.001, 4.506, 15.363], [2.325, 5.97, 16.058], [7.092, 6.538, 13.701]]}, "notes_on_the_results": {"known_limit": "Where our DFT code holds a lanthanide's 4f shell in the core, it uses pslibrary's PAW files with an added f projector. That projector was set by agreement with VASP, so a repeat in VASP isn't wholly independent. "}, "run_times": ["melt and quench of 2 cells with the learned potential PET-MAD, 64 runs (162 atoms): 2,073 to 5,385 s each on 4 vCPUs (AMD EPYC, Intel Xeon).", "r²SCAN relaxation in our DFT code, 128 runs (162 atoms): 126 to 837 s each on 16 vCPUs (AMD EPYC, Intel Xeon).", "HSE06 single point in our DFT code, 4 runs (162 atoms): 454 to 574 s each on 16 vCPUs (AMD EPYC)."]}